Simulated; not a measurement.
{"formula": "SrLaMgNbO6", "space_group": "I-4", "property": "band gap under pressure", "method": {"name": "r²SCAN, from cells of slightly less and more volume with the shape and atoms relaxed, at 0 K", "program": "dft", "known_error": "In our tests of r²SCAN on nine mostly stiff crystals without moments, the gap's dE/d ln V was on average 1.0 eV from the measured one and its dE/dP 7 meV per GPa, though a soft crystal's error per GPa can be many times that."}, "notes": ["The remaining notes are on the crystal's structure and ground state.", "In a wide-gap oxide of Ti, V, Nb, Ta, Mo or W, the gap in r²SCAN is typically 0 to 15% below the measured edge of absorption, by our tests."], "caution": "Some of these results are doubtful; see the notes after them.", "structure": {"cell": {"a": 5.595, "c": 8.054}, "sites": [["Sr", "2a", 0, 0, 0], ["La", "2b", 0, 0, 0.5], ["Mg", "2c", 0, 0.5, 0.25], ["Nb", "2d", 0, 0.5, 0.75], ["O", "4f", 0, 0.5, 0.5041], ["O", "8g", 0.1883, 0.1996, 0.7405]], "relaxed_in": "r²SCAN", "starting_structure": "a calculated one from the Alexandria database"}, "values": {"gap_slope_with_pressure_meV_per_GPa": 11.9, "gap_slope_with_log_volume_eV": -1.8, "least_direct_gap_slope_with_log_volume_eV": -2.02, "hydrostatic_bulk_modulus_GPa": 152}, "ground_state": {"method": "r²SCAN", "program": "dft", "energy_above_hull_meV_per_atom": 1, "band_gap_eV": 4.04, "magnetic_order": "none"}, "notes_on_the_results": {"notes": ["With 2% less and more volume (steps of 0.02 in ln V), and the shape and atoms relaxed, the pressure changes by +3.18 and −2.90 GPa, which is a bulk modulus of 152 GPa. Each 1% of volume changes a by 0.38% and c by 0.25%.", "The r²SCAN gap changes by +36 meV when squeezed and by −36 meV when stretched, so dE/d ln V is −1.80 eV and dE/dP is 11.9 meV per GPa.", "The least direct gap changes by +41 meV when squeezed and by −40 meV when stretched, so its dE/d ln V is −2.02 eV and its dE/dP is 13.3 meV per GPa.", "A small strain leads to a lower energy, so the structure may be unstable, and these results are for it with its symmetry kept."]}, "run_times": {"this_property": ["r²SCAN relaxation in a fixed cell, 5 runs (10 atoms, 300 k-points): from 10 s (2 steps) to 14 s (3 steps) on 16 vCPUs (AMD EPYC), summing to 60 s.", "r²SCAN single point with band energies, 3 runs (10 atoms, 4×4×4 k-mesh): from 15 s (bands at 36 k-points) to 16 s (bands at 44 k-points) on 4 vCPUs (AMD EPYC), summing to 46 s.", "Together these used 19 vCPU-minutes."]}}